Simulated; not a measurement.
{"formula": "Dy2Zn17", "space_group": "R-3m", "property": "optical response and colour of a metal", "method": {"name": "r²SCAN", "program": "our DFT code", "known_error": "In our tests on 21 metals, its reflectance near 633 nm missed the measured one by 4 percentage points in the median, but by 19 to 28 in copper, TiN and AuAl₂, and in an earlier test by 38 in VN."}, "notes": ["The spectrum is that of independent particles, without local fields or spin–orbit coupling. The free electrons' damping isn't calculated, but taken as 0.1 eV. The transitions between bands are smeared by 0.1 eV, and their lifetimes, which would smooth peaks and dips, are left out.", "A reflectance is a flat surface's at normal incidence, and the colour is that of its mirror reflection in daylight. They and ε are means over polarisations. The film is free-standing and has that mean ε, and the sunlight is AM1.5G. The sphere is far smaller than the wavelength, and a value for a range is a mean over photon energy. The dip is the lowest clear local minimum from 390 to 750 nm, and its place is only rough.", "The 4f electrons of Dy are held in the core, so every transition from or to them is missing.", "The lowest plasmon is taken as the first energy at which ε₁ rises through zero with an ε₂ under 2, or under 5 if that zero is sharp. The strongest peak of energy loss can lie far higher. Over 8 eV ε₁ often grazes zero, so the plasmon can be many eV wide, and another zero could have counted. Its energy hasn't been tested against measurement.", "The remaining notes are on the crystal's structure and ground state.", "Dy is calculated as trivalent, with its 4f electrons held in the core, so their moment and levels are left out. Its PAW file is pslibrary's, regenerated with an added f projector that was set by agreement with VASP."], "values": {"unscreened_plasma_energy_of_free_electrons_eV": 4.46, "least_unscreened_plasma_energy_over_polarisations_eV": 4.37, "polarisation_of_plasmon_and_onset": "none, as they are those of the mean ε", "lowest_plasmon_eV": 12.7, "interband_onset_eV": null, "reflectance_percent": {"450 nm": 66, "550 nm": 58, "633 nm": 59, "650 nm": 60}, "permittivity_at_633_nm": {"ε1": -0.18, "ε2": 28}, "dip_in_reflectance": {"wavelength_nm": 600, "reflectance_percent": 58}, "interband_ε2": {"0.5 eV": 90, "0.75 eV": 66, "1 eV": 43, "1.25 eV": 30, "1.5 eV": 28, "2 eV": 28, "3 eV": 23, "5 eV": 5.5}, "plasmonic_quality_−ε1/ε2_at_633_nm": 0.01, "colour_CIELAB": {"L*": 81, "a*": 2, "b*": -6, "C*": 6}, "sunlight_absorbed_by_an_opaque_piece_percent": 35, "daylight_through_a_10_nm_film_percent": 14, "width_of_hyperbolic_range_eV": 0.0, "absorption_of_a_small_sphere_in_water_um2_per_um3": {"400 to 700 nm": 8.8, "700 to 1350 nm": 4.3}, "mean_interband_ε2_from_800_to_2500_nm": 48}, "structure": {"cell": {"a": 8.838, "c": 12.956}, "sites": [["Dy", "6c", 0, 0, 0.3351], ["Zn", "6c", 0, 0, 0.0993], ["Zn", "9d", 0.5, 0, 0.5], ["Zn", "18f", 0.2962, 0, 0], ["Zn", "18h", 0.1624, 0.8376, 0.4864]], "relaxed_in": "r²SCAN", "starting_structure": "a measured one from the Crystallography Open Database"}, "ground_state": {"method": "r²SCAN", "program": "our DFT code", "energy_above_hull_meV_per_atom": 0, "magnetic_order_without_4f_moments": "none"}, "notes_on_the_results": {"notes": ["The free electrons' plasma energy is 4.46 eV (4.4 across c and 4.6 along c). The mean ε₁ first rises through zero at 1.46 eV, but with an ε₂ of 29 that is too damped to count as a plasmon. The lowest zero that is sharp, or has little loss, is the plasmon at 12.70 eV.", "The mean ε₂ of the transitions between bands is already over 1 at 0.3 eV, the lowest energy that is looked at, so no onset is given. A clear window, in which it stays under 1 just above the plasmon, is looked for only where the plasmon lies under 5 eV.", "At 633 nm, by axis, ε is 0.21 + 31i across c and −0.95 + 23i along c. Depending on the polarisation, it reflects 60% across c and 57% along c, a contrast of 3 points.", "The absorption of a small sphere of it in water has no strong, clear peak between 0.5 and 5 eV, but rises to 61 μm² per μm³ by 5 eV. The sphere's plasmon needs ε₁ near −3.5 and a small ε₂.", "From 1.43 eV to 1.98 eV, ε₁ is negative for one polarisation and positive for another, and that is the widest of several such stretches. But to count as hyperbolic it has to be larger in size than ε₂ in both, and no such range is 0.05 eV wide. Within that stretch it comes nearest at 1.77 eV, where ε is 3.3 + 32i across c and −3.1 + 29i along c."]}, "run_times": {"this_property": ["Our DFT code, r²SCAN single point with independent-particle optics (19 atoms, 200 k-points, 99 empty bands, k·p interpolation between the k-points): 31 min on 4 vCPUs (AMD EPYC)."]}}